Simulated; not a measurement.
{"formula": "Pd2Ga", "space_group": "Pnma", "property": "relaxed structure and ground state", "method": {"name": "PBEsol", "program": "dft", "in_general": "The crystal is relaxed with density functional theory in a plane-wave PAW code, using PBEsol, a GGA functional, with spin. DFT starts from a learned potential's guess (PET-MAD or PET-OMat) where that lies near the starting structure, and from the starting structure too where the guess goes far. A few collinear magnetic orders are tried wherever a moment survives, and the relaxation keeps the starting symmetry unless such an order lowers it. All this is at 0 K, for perfectly ordered crystals, without zero-point energy, spin–orbit coupling, a Hubbard U or long-range dispersion forces."}, "values": {"volume_Å3_per_atom": 14.31, "density_g_per_cm3": 10.93, "formation_energy_eV_per_atom": -0.666, "band_gap_eV": 0.0, "magnetic_order": "none"}, "structure": {"cell": {"a": 5.464, "b": 4.048, "c": 7.764}, "sites": [["Pd", "4c", 0.0415, 0.25, 0.2102], ["Pd", "4c", 0.165, 0.25, 0.5667], ["Ga", "4c", 0.2017, 0.25, 0.8934]], "relaxed_in": "PBEsol", "starting_structure": "a measured one from the Crystallography Open Database", "before_relaxation": {"space_group": "Pnma", "cell": {"a": 5.483, "b": 4.056, "c": 7.786}, "sites": [["Pd", "4c", 0.0429, 0.25, 0.2106], ["Pd", "4c", 0.1651, 0.25, 0.5666], ["Ga", "4c", 0.2016, 0.25, 0.8932]]}}, "measured": ["Measured at 295 K: a = 5.483 Å, b = 4.056 Å and c = 7.786 Å (Kovnir et al., Zeitschrift für Kristallographie - New Crystal Structures 223, 7, 2008; COD 8102983). The relaxed volume is 0.8% smaller. In the measured cell, the relaxed fractional coordinates put every atom within 0.01 Å of its measured place."], "notes_on_the_results": {"notes": ["Relaxed Pd₂Ga: space group Pnma, 12 atoms in the primitive cell, 14.31 Å³ per atom, 10.93 g/cm³", "Neighbours: Pd1 has 5 Ga (2 at 2.55, 1 at 2.61 and 2 at 2.84 Å) and 8 Pd at 2.80 to 2.98 Å. Pd2 has 5 Ga (3 at 2.54, 1 at 2.55 and 1 at 2.95 Å) and 8 Pd at 2.81 to 2.98 Å. Ga has 10 Pd at 2.54 to 2.95 Å. The shortest Ga–Ga distance is 3.42 Å.", "Formation energy: −0.666 eV per atom, from fcc Pd (space group Fm-3m) and α-Ga (space group Cmce).", "Magnetism: no moments. No lower state came from starting with parallel spins.", "Band gap (PBEsol): none, so it is a metal. The density of states at the Fermi level, averaged over about 0.1 eV, is 0.42 per eV per atom."]}, "run_times": {"this_calculation": ["PBEsol single point, 5 runs (12 atoms): from 7 s (48 k-points, spin-polarised) to 22 s (540 k-points) on 4 vCPUs, summing to 66 s.", "PBEsol relaxation, 2 runs (12 atoms): 10 s (540 k-points, 5 steps) and 14 s (210 k-points, 6 steps) on 16 vCPUs (AMD EPYC).", "PBEsol single point with band energies (12 atoms, 280 k-points, bands at 240 k-points): 10 s on 16 vCPUs (AMD EPYC).", "Together these used 13 vCPU-minutes."]}}